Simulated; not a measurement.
{"guest": "Zn", "face": "CoAl(110)", "about": "Zn in place of Al, from the face inwards. That bears on whether it gathers at the face of a growing film of CoAl, or is buried in it. The face was cut from the crystal with a = 2.84 Å, with Al and Co outermost. It's the face that NiAl and RhAl have lowest in rev-vdW-DF2, and its surface energy is 5% above that of CoAl's own lowest, (210), at the middle of the film's range of chemical potentials. In r²SCAN+rVV10 a thinner clean slab has a lower magnetic state, which isn't used.", "method": "Plane-wave PAW DFT in VASP 6.6.1, with its usual datasets at 450 eV. rev-vdW-DF2 made the structures, from the proposals of the learned potential PET-MAD. RPBE, BEEF-vdW and r²SCAN+rVV10 are single points on those, with all lengths scaled to each one's own lattice. The face is an ideal one, in a small cell with no other defect, and energies are electronic unless they say otherwise. The slab is Al36Co36, 10.1 Å thick with its lowest 24 atoms held, in a cell of 0.68 nm² by 23.5 Å. Its k-mesh is 3×3 for structures and 4×4 shifted for energies, which are extrapolated from a Gaussian smearing of 0.2 eV, and have a dipole correction. The slab's runs have no spin, and each state was tested for a magnet from one start in rev-vdW-DF2. Against rev-vdW-DF2's, lengths are +1.3% in RPBE, +0.7% in BEEF-vdW, -0.7% in r²SCAN+rVV10. The guest is counted from solid Zn, and the atom that it replaces from solid Al, which needn't be in equilibrium with this compound.", "search": "One Al atom was replaced in each of 3 of its planes. At each site, PET-MAD relaxed 32 starts up to 1.5 Å off the site, and DFT the lowest one or two that stayed within 2.4 Å of it and left the other atoms on theirs. Any structure in which whole planes of the film had slid was set aside, even if lower, since these values are for the unfaulted film. The guest may be lower between the atoms, on top of the face, or where a neighbour has filled the site, none of which is sought here, and nor is any barrier.", "known_errors": ["Our check against measurements, mostly quoted ones, had only lone atoms in pure metals, with no halogen and only two on a lattice site. It added the interstitials' zero-point energies. For the deepest H's energy against the enthalpy of solution in the bulk, in 14 cases (H), rev-vdW-DF2 was off by a mean 0.11 eV (24% of their mean size), and by 21% in the changes between them, which met our mark. The first figure is 42% in RPBE, 52% in BEEF-vdW and 23% in r²SCAN+rVV10. For the face's state against the deepest, beside the enthalpy of segregation, in 15 cases (C, S, Si and H), rev-vdW-DF2 was off by a mean 0.29 eV (23% of their mean size), and by 56% in the changes between them, which missed our mark. The first figure is 25% in RPBE, 25% in BEEF-vdW and 30% in r²SCAN+rVV10. Those on a lattice site were off by 0.70 eV (50%) and 0.75 eV (79%), against measurements that we had marked beforehand as weak.", "In random samples, the differences between a case's states and tops moved by a mean 0.01 eV (1% of their mean size) and at most 0.10 eV, in 174 cases, with two more k-points each way in rev-vdW-DF2. Lone atoms' formation energies then moved by a mean 0.01 eV (1% of their mean size) and at most 0.14 eV, in 171 cases. The Bader charges' grid wasn't tested.", "Our DFT code, a second code with its own datasets, differed on the energies between states and tops by a mean 0.02 eV (1% of their mean size) and at most 0.14 eV, in 122 cases, and in r²SCAN+rVV10 by a mean 0.02 eV (1% of their mean size) and at most 0.15 eV, in 122 cases. It didn't repeat the formation energies.", "On lattice sites, a larger slab moved those differences in rev-vdW-DF2 by a mean 0.11 eV (13% of their mean size) and at most 0.53 eV, in 18 cases, and the formation energies by a mean 0.09 eV (5% of their mean size) and at most 0.59 eV, in 20 cases.", "Between the atoms, a larger slab moved those differences in rev-vdW-DF2 by a mean 0.08 eV (4% of their mean size) and at most 0.37 eV, in 9 cases, and the formation energies by a mean 0.05 eV (4% of their mean size) and at most 0.20 eV, in 9 cases.", "With three times the starts, on the same potential, 1 of 119 states and 1 of 15 tops were new or over 0.05 eV lower."], "sites": [{"site_under_the_outermost_atoms_Å": 0.0, "the_guest_lies": "in the site", "formation_energy_eV": {"rev-vdW-DF2": 0.97, "RPBE": 0.9, "BEEF-vdW": 0.89, "r²SCAN+rVV10": 1.07, "range": "0.18 eV, 19% of their mean size", "signs": "agree"}, "energy_over_that_at_4.1_Å_eV": {"rev-vdW-DF2": -0.24, "RPBE": -0.31, "BEEF-vdW": -0.35, "r²SCAN+rVV10": -0.21, "range": "0.14 eV, 50% of their mean size", "signs": "agree"}, "in_rev-vdW-DF2": {"move_off_the_site_Å": 0.07, "height_over_the_clean_face's_outermost_atoms_Å": 0.07, "nearest_neighbours_Å": {"Co": [2.49, 2.49, 2.49, 2.49, 2.62, 2.62], "Al": [2.82, 2.82, 2.97, 2.97]}, "bader_charge_e": 0.06, "largest_move_of_a_film_atom_Å": 0.02, "it_and_its_neighbours_Å": "Zn 0.00 0.00 0.07; Co -2.38 0.67 -0.21; Co 2.38 -0.67 -0.21; Co 1.43 2.02 -0.21; Co -1.43 -2.02 -0.21; Co -0.47 1.33 -2.14; Co 0.47 -1.34 -2.14; Al -0.94 2.66 -0.01; Al 0.94 -2.66 -0.01; Al 1.89 0.67 -2.12; Al -1.89 -0.67 -2.12"}}, {"site_under_the_outermost_atoms_Å": 2.1, "the_guest_lies": "in the site", "formation_energy_eV": {"rev-vdW-DF2": 1.28, "RPBE": 1.28, "BEEF-vdW": 1.31, "r²SCAN+rVV10": 1.37, "range": "0.09 eV, 7% of their mean size", "signs": "agree"}, "energy_over_that_at_4.1_Å_eV": {"rev-vdW-DF2": 0.07, "RPBE": 0.08, "BEEF-vdW": 0.07, "r²SCAN+rVV10": 0.09, "range": "0.02 eV, of values near zero", "signs": "agree"}, "in_rev-vdW-DF2": {"move_off_the_site_Å": 0.02, "height_over_the_clean_face's_outermost_atoms_Å": -2.14, "nearest_neighbours_Å": {"Co": [2.41, 2.41, 2.47, 2.47, 2.47, 2.47, 2.47, 2.47], "Al": [2.81, 2.81, 2.83, 2.84, 2.92, 2.92]}, "bader_charge_e": 0.09, "largest_move_of_a_film_atom_Å": 0.02, "it_and_its_neighbours_Å": "Zn 0.00 0.00 -2.14; Co 0.48 -1.35 -0.20; Co -0.48 1.35 -0.20; Co -2.37 0.68 -2.13; Co 2.37 -0.68 -2.13; Co -1.42 -2.02 -2.14; Co 1.42 2.02 -2.14; Co 0.48 -1.35 -4.15; Co -0.48 1.35 -4.15; Al -1.88 -0.67 -4.11; Al 1.88 0.67 -4.11; Al -0.94 2.67 -2.13; Al 0.94 -2.67 -2.13; Al -1.89 -0.67 -0.01; Al 1.89 0.67 -0.01"}}, {"site_under_the_outermost_atoms_Å": 4.1, "the_guest_lies": "in the site", "formation_energy_eV": {"rev-vdW-DF2": 1.21, "RPBE": 1.21, "BEEF-vdW": 1.24, "r²SCAN+rVV10": 1.28, "range": "0.07 eV, 6% of their mean size", "signs": "agree"}, "in_rev-vdW-DF2": {"move_off_the_site_Å": 0.0, "height_over_the_clean_face's_outermost_atoms_Å": -4.12, "nearest_neighbours_Å": {"Co": [2.46, 2.46, 2.47, 2.47, 2.47, 2.47, 2.48, 2.48], "Al": [2.83, 2.83, 2.83, 2.83, 2.83, 2.83]}, "bader_charge_e": 0.09, "largest_move_of_a_film_atom_Å": 0.02, "it_and_its_neighbours_Å": "Zn 0.00 0.00 -4.12; Co 0.48 -1.35 -2.12; Co -0.48 1.35 -2.12; Co -2.38 0.67 -4.14; Co 2.38 -0.67 -4.14; Co -1.43 -2.02 -4.14; Co 1.43 2.02 -4.14; Co -0.48 1.35 -6.15; Co 0.48 -1.35 -6.15; Al 0.94 -2.66 -4.12; Al -0.94 2.66 -4.12; Al 1.88 0.67 -2.13; Al -1.88 -0.67 -2.13; Al 1.88 0.67 -6.13; Al -1.89 -0.67 -6.13"}}], "doubts": ["Some of these results are doubtful; see the notes after them."], "notes_on_the_results": {"doubts": ["The state at 2.1 Å may be a magnet, as its test with spin gave no usable energy."]}, "run_times": ["rev-vdW-DF2 single points on a crystal at several volumes in VASP, 3 runs (1 to 2 atoms): 338 to 471 s each on 16 vCPUs (AMD EPYC).", "RPBE single points on a crystal at several volumes in VASP, 3 runs (1 to 2 atoms): 19 to 47 s each on 16 vCPUs (AMD EPYC).", "BEEF-vdW single points on a crystal at several volumes in VASP, 3 runs (1 to 2 atoms): 263 to 388 s each on 16 vCPUs (AMD EPYC, Intel Xeon).", "r²SCAN+rVV10 single points on a crystal at several volumes in VASP, 3 runs (1 to 2 atoms): 83 to 166 s each on 16 vCPUs (AMD EPYC).", "a search with the learned potential PET-MAD, 4 runs (72 atoms): 34 to 84 s each on 16 vCPUs (AMD EPYC).", "rev-vdW-DF2 relaxation of a slab in VASP, with the learned potential PET-MAD choosing the steps, 5 runs (72 atoms): 536 to 956 s each on 16 vCPUs (AMD EPYC).", "rev-vdW-DF2 single point on a slab in VASP, with Bader's charges by critic2, 4 runs (72 atoms): 519 to 681 s each on 16 vCPUs (AMD EPYC, Intel Xeon).", "RPBE, BEEF-vdW and r²SCAN+rVV10 single points on a slab in VASP, 4 runs (72 atoms): 2,634 to 4,158 s each on 16 vCPUs (AMD EPYC, Intel Xeon).", "rev-vdW-DF2 test for spin in VASP, 4 runs (72 atoms): 4,152 to 10,265 s each on 16 vCPUs (AMD EPYC, Intel Xeon)."]}